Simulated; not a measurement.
{"material": "amorphous SiO₂/largely crystalline HfO₂ with an oxide layer of 75% Tb and 25% P", "family": "dipole layers between amorphous silica and largely crystalline hafnia", "design": {"dopant": "Tb", "codopant": "P", "share": 25}, "added_cations_1e14_per_cm2": {"P": 1.81, "Tb": 5.44}, "method": "Learned potentials made this structure. NEP89 quenched the two films, and PET-MAD relaxed them, and then, with every mass set to 25 u, melted the middle of the stack at 5000 K, held it at 3200 K for 4.5 ps, cooled it to 1400 K in 9 ps and then to 100 K, and relaxed it. r²SCAN in our DFT code at 500 eV (PAW, Γ point, dipole correction) then relaxed it for up to 12 steps, towards 0.12 eV/Å. Atoms tagged 0 stayed where the potentials put them, and those tagged 2 moved as one body. The undoped stacks' and crystalline oxides' values were calculated beforehand in our DFT code, with the same PAW files. A threshold shift is the vacuum step of a blank, which is the same stack with a layer of HfO₂, less this stack's. The learned potential is poor for open 4f shells, so it melted Y in place of Tb, and only the DFT relaxation tells the two apart. There Tb is trivalent, with its 4f electrons held in the core, so their levels are left out of the gap. In trials with P alone, no chain of bonds joined the silica to the hafnia in 3 of 16 cells. The shift of such a cell is that of two separate faces with the oxide between them, and not of a bonded gate stack.", "check_against_measurements": "This method missed its check: for six elements, differences between mean shifts were 0.32 V off, where 0.25 was allowed and predicting no change gives 0.44. That supports a large change's direction, and not its size. The other quantities are unchecked. No measured shift was compared for P. No measured shift was compared for Tb.", "limits": "There is no silicon channel, gate metal or fixed charge, and the layer was put at the interface by hand. The potentials have no explicit long-range electrostatics. PET-MAD's energies favour large dipoles more than r²SCAN's do, so it probably exaggerates differences between layers. The slab's free faces can set its gap. The melt's height is fixed by an assumed volume for each oxide, which the added thickness mostly repeats.", "note": "This is one small glass. Its step scatters from glass to glass by 0.6 to 1.2 V, depending on the layer, so only the mean of many is a prediction. A state's shares are as our DFT code divides it among the atoms, and another division would give other shares.", "caution": "Some of these results are doubtful; see the notes after them.", "zero_of_the_shifts": "The blank only adds HfO₂ to HfO₂, which should shift nothing, yet its vacuum step lies 0.26 ± 0.05 V from that of the stack with no layer, for an unknown cause. So the zero of these shifts is unsure by about that much, and those from the blank were mostly more negative than the measured ones.", "threshold_shift_of_all_cells_V": {"mean": -0.314, "standard_error": 0.079, "cells": 126, "mean_from_the_stack_with_no_layer": -0.048}, "r2SCAN": {"vacuum_step_hafnia_less_silica_eV": -1.322, "slab_gap_eV": 4.219, "highest_filled_state_shares": {"O": 0.96, "Si": 0.01, "Hf": 0.02, "Tb": 0.01, "P": 0.0}, "lowest_empty_state_shares": {"O": 0.39, "Si": 0.0, "Hf": 0.61, "Tb": 0.0, "P": 0.0}, "threshold_shift_V": -0.532, "largest_force_left_eV_per_angstrom": 0.097, "dopants": {"P": {"effective_coordination_number": 3.96, "oxygen_bond_angstrom": 1.537, "share_of_its_oxygens_on_Si": 0.12, "share_of_its_oxygens_on_Hf": 0.5}, "Tb": {"effective_coordination_number": 5.01, "oxygen_bond_angstrom": 2.289, "share_of_its_oxygens_on_Si": 0.4, "share_of_its_oxygens_on_Hf": 0.56}}, "Si_O_Si_bridges": 41, "oxygens_on_one_Si": 14, "O_O_bonds": 0}, "structure_from_the_learned_potentials": {"cell_angstrom": [10.5, 10.5, 30.0], "elements": "O O O O O O O O O O Si O O Si O Si O Si Si Si O O Si O Si Si O O O O O O O O O Si Si Si Si O O O O Si Si Si Si O O O O O O Si O Si Si Si O Si Si O O O Si O O O O O O O Hf O O Hf O O O Hf Hf O Hf O Hf Hf Hf Hf O Hf O O Hf O O O Hf Hf Hf O O O O O O O O O O O O Hf Hf O Hf Hf O O O Hf O O Hf O O O O O Hf O O O O O O Hf O O Hf O O O O Hf Tb O O O O O O Tb Tb O O O O Tb P O P Tb O O O Tb", "tags": "0000001010011001100101110011100000010111111100110101001010111010101111111112112222111122112121221122222111122212112212111111212121221221221122221111111111111111111111", "positions_angstrom": [[5.554, 1.892, 6.434], [6.562, 4.452, 5.925], [10.26, 9.547, 7.871], [0.335, 1.472, 8.99], [4.855, 10.169, 7.798], [3.696, 0.195, 5.457], [9.643, 2.844, 11.278], [0.95, 10.071, 5.544], [1.332, 9.213, 12.664], [6.982, 8.707, 7.899], [5.445, 3.518, 6.728], [1.582, 0.091, 14.966], [3.221, 8.572, 10.802], [2.313, 3.588, 6.361], [0.058, 5.784, 8.136], [3.48, 7.232, 9.846], [3.972, 3.306, 11.614], [0.138, 5.9, 6.522], [1.889, 1.726, 8.593], [10.379, 4.999, 14.355], [4.656, 7.613, 8.703], [2.061, 6.877, 9.188], [0.544, 10.205, 13.78], [7.434, 3.839, 12.229], [2.177, 0.62, 5.918], [10.296, 10.442, 9.2], [0.031, 4.838, 12.75], [1.546, 2.714, 11.998], [7.778, 3.429, 9.653], [8.821, 9.131, 5.84], [3.919, 3.954, 6.27], [5.776, 3.847, 8.318], [0.394, 7.495, 6.172], [2.238, 0.575, 7.526], [6.264, 9.827, 5.658], [7.561, 10.237, 10.743], [7.304, 8.705, 6.286], [2.9, 2.098, 11.391], [0.666, 6.108, 9.589], [2.749, 5.489, 12.853], [8.775, 10.441, 9.703], [6.688, 5.624, 10.451], [7.548, 6.534, 12.871], [3.919, 4.941, 11.93], [7.601, 5.665, 6.368], [6.919, 4.729, 9.122], [8.056, 2.829, 11.118], [6.168, 9.671, 10.075], [7.612, 5.646, 7.99], [3.962, 5.881, 10.585], [9.173, 5.46, 5.921], [4.059, 1.547, 15.238], [2.057, 3.175, 7.909], [10.387, 9.056, 6.328], [0.968, 9.895, 10.226], [5.102, 0.3, 6.314], [6.795, 5.349, 12.079], [5.566, 8.991, 8.664], [0.935, 4.657, 10.321], [2.145, 9.691, 11.327], [0.418, 3.779, 11.573], [7.103, 7.134, 5.831], [5.792, 7.942, 17.344], [1.957, 2.213, 5.495], [4.152, 7.717, 17.431], [1.336, 4.87, 6.011], [7.439, 1.294, 11.441], [3.512, 9.108, 16.869], [5.317, 5.254, 12.698], [10.249, 6.987, 10.569], [2.904, 1.747, 9.818], [8.065, 9.326, 11.98], [4.465, 2.812, 18.99], [6.376, 1.991, 19.061], [8.161, 6.968, 20.971], [1.296, 7.171, 23.01], [9.743, 7.493, 19.121], [8.254, 4.388, 20.56], [8.296, 5.806, 24.486], [10.046, 4.506, 24.115], [4.799, 1.922, 23.013], [4.799, 5.803, 24.482], [9.761, 5.824, 20.362], [8.42, 1.432, 20.842], [3.136, 0.273, 20.434], [1.255, 4.518, 17.443], [6.544, 9.755, 24.112], [6.549, 4.51, 24.113], [9.73, 6.472, 14.502], [6.589, 5.59, 20.468], [6.545, 8.282, 22.72], [1.28, 1.579, 20.95], [1.296, 1.92, 23.014], [10.333, 4.493, 18.9], [1.295, 8.611, 24.535], [8.294, 0.553, 24.49], [3.103, 6.175, 14.745], [10.279, 0.437, 20.431], [10.044, 9.757, 24.113], [3.047, 3.032, 22.729], [10.047, 3.032, 22.727], [8.293, 8.612, 24.532], [4.8, 3.362, 24.54], [0.614, 9.224, 17.329], [3.035, 1.315, 18.722], [4.914, 6.864, 20.916], [8.457, 7.953, 16.487], [4.793, 0.553, 24.485], [10.046, 8.282, 22.723], [3.046, 8.284, 22.723], [4.915, 4.453, 20.108], [8.296, 7.17, 23.008], [3.303, 5.848, 20.283], [2.71, 4.433, 18.883], [4.795, 7.171, 23.008], [3.048, 4.506, 24.115], [10.157, 1.242, 18.676], [1.297, 5.802, 24.483], [7.648, 9.639, 19.4], [6.469, 0.424, 20.338], [7.172, 6.104, 18.685], [1.315, 6.615, 20.623], [0.055, 7.857, 15.88], [1.754, 7.638, 14.901], [8.297, 3.363, 24.54], [4.807, 9.797, 20.189], [10.044, 5.754, 22.528], [3.894, 4.118, 14.96], [8.296, 1.92, 23.015], [4.582, 1.773, 20.885], [1.296, 3.36, 24.543], [3.039, 0.504, 22.528], [8.097, 3.492, 16.952], [3.046, 5.755, 22.529], [10.042, 0.504, 22.53], [1.179, 7.978, 18.811], [4.796, 8.611, 24.536], [6.544, 0.505, 22.529], [7.741, 7.943, 18.328], [1.192, 4.918, 15.284], [1.293, 0.552, 24.487], [6.548, 5.755, 22.525], [6.549, 3.033, 22.726], [3.045, 9.758, 24.113], [6.569, 7.689, 15.033], [0.914, 6.527, 17.331], [2.993, 0.516, 11.935], [6.338, 9.697, 14.572], [3.264, 7.422, 18.877], [1.369, 9.598, 20.065], [10.494, 2.853, 16.667], [8.092, 0.32, 13.771], [9.479, 7.564, 12.447], [2.446, 2.889, 16.606], [8.697, 1.527, 15.5], [4.489, 7.634, 14.409], [9.264, 3.858, 14.754], [8.575, 2.873, 19.011], [3.856, 2.919, 15.883], [10.136, 0.81, 13.114], [9.088, 2.906, 15.985], [1.312, 0.919, 17.125], [3.789, 6.333, 16.665], [9.847, 9.135, 14.321], [4.866, 3.105, 17.049], [3.858, 9.785, 14.874]]}, "structure_after_r2SCAN": {"cell_angstrom": [10.5, 10.5, 30.0], "elements": "O O O O O O O O O O Si O O Si O Si O Si Si Si O O Si O Si Si O O O O O O O O O Si Si Si Si O O O O Si Si Si Si O O O O O O Si O Si Si Si O Si Si O O O Si O O O O O O O Hf O O Hf O O O Hf Hf O Hf O Hf Hf Hf Hf O Hf O O Hf O O O Hf Hf Hf O O O O O O O O O O O O Hf Hf O Hf Hf O O O Hf O O Hf O O O O O Hf O O O O O O Hf O O Hf O O O O Hf Tb O O O O O O Tb Tb O O O O Tb P O P Tb O O O Tb", "tags": "0000001010011001100101110011100000010111111100110101001010111010101111111112112222111122112121221122222111122212112212111111212121221221221122221111111111111111111111", "positions_angstrom": [[5.554, 1.892, 6.434], [6.562, 4.452, 5.925], [10.26, 9.547, 7.871], [0.335, 1.472, 8.99], [4.855, 10.169, 7.798], [3.696, 0.195, 5.457], [9.616, 2.695, 11.243], [0.95, 10.071, 5.544], [1.263, 9.101, 12.656], [6.982, 8.707, 7.899], [5.445, 3.518, 6.728], [1.472, -0.2, 15.025], [3.178, 8.483, 10.819], [2.313, 3.588, 6.361], [0.058, 5.784, 8.136], [3.493, 7.17, 9.845], [3.964, 3.195, 11.595], [0.138, 5.9, 6.522], [1.889, 1.726, 8.593], [10.237, 4.729, 14.319], [4.656, 7.613, 8.703], [2.087, 6.769, 9.188], [0.442, 10.002, 13.816], [7.428, 3.774, 12.207], [2.177, 0.62, 5.918], [10.296, 10.442, 9.2], [-0.056, 4.68, 12.714], [1.516, 2.597, 11.963], [7.774, 3.42, 9.65], [8.821, 9.131, 5.84], [3.919, 3.954, 6.27], [5.776, 3.847, 8.318], [0.394, 7.495, 6.172], [2.238, 0.575, 7.526], [6.264, 9.827, 5.658], [7.564, 10.184, 10.72], [7.304, 8.705, 6.286], [2.885, 1.994, 11.384], [0.683, 6.028, 9.594], [2.685, 5.311, 12.801], [8.77, 10.44, 9.689], [6.677, 5.603, 10.459], [7.466, 6.444, 12.884], [3.892, 4.828, 11.898], [7.601, 5.665, 6.368], [6.919, 4.729, 9.122], [8.031, 2.754, 11.095], [6.154, 9.647, 10.074], [7.612, 5.646, 7.99], [3.982, 5.816, 10.587], [9.173, 5.46, 5.921], [3.962, 1.261, 15.193], [2.057, 3.175, 7.909], [10.387, 9.056, 6.328], [0.943, 9.856, 10.224], [5.102, 0.3, 6.314], [6.748, 5.257, 12.07], [5.566, 8.991, 8.664], [0.896, 4.546, 10.287], [2.097, 9.601, 11.334], [0.382, 3.648, 11.528], [7.103, 7.134, 5.831], [5.62, 7.568, 17.363], [1.957, 2.213, 5.495], [3.979, 7.37, 17.439], [1.336, 4.87, 6.011], [7.392, 1.227, 11.426], [3.369, 8.776, 16.885], [5.279, 5.122, 12.696], [10.28, 6.898, 10.587], [2.91, 1.678, 9.806], [8.063, 9.227, 11.921], [4.285, 2.417, 18.963], [6.179, 1.574, 19.009], [7.959, 6.536, 20.961], [1.094, 6.704, 22.995], [9.554, 7.091, 19.125], [8.057, 3.955, 20.526], [8.094, 5.339, 24.471], [9.844, 4.039, 24.1], [4.596, 1.455, 22.998], [4.596, 5.336, 24.467], [9.563, 5.406, 20.337], [8.209, 1.016, 20.824], [2.945, -0.135, 20.414], [1.084, 4.181, 17.411], [6.342, 9.288, 24.097], [6.347, 4.043, 24.098], [9.561, 6.183, 14.519], [6.398, 5.171, 20.446], [6.342, 7.815, 22.705], [1.071, 1.176, 20.93], [1.093, 1.453, 22.999], [10.158, 4.121, 18.866], [1.093, 8.144, 24.52], [8.092, 0.086, 24.474], [2.952, 5.889, 14.742], [10.072, 0.041, 20.413], [9.842, 9.29, 24.098], [2.845, 2.565, 22.713], [9.844, 2.565, 22.712], [8.091, 8.145, 24.517], [4.597, 2.896, 24.524], [0.46, 8.864, 17.357], [2.848, 0.931, 18.701], [4.722, 6.434, 20.9], [8.307, 7.625, 16.486], [4.59, 0.086, 24.47], [9.844, 7.815, 22.708], [2.844, 7.816, 22.708], [4.72, 4.038, 20.088], [8.093, 6.703, 22.992], [3.11, 5.443, 20.264], [2.516, 4.053, 18.853], [4.593, 6.704, 22.993], [2.845, 4.039, 24.1], [9.952, 0.857, 18.66], [1.095, 5.335, 24.468], [7.46, 9.23, 19.405], [6.273, 0.017, 20.314], [7.005, 5.706, 18.676], [1.12, 6.195, 20.615], [-0.097, 7.554, 15.878], [1.577, 7.332, 14.848], [8.095, 2.896, 24.524], [4.606, 9.392, 20.163], [9.841, 5.287, 22.512], [3.736, 3.818, 14.931], [8.094, 1.453, 22.999], [4.39, 1.356, 20.863], [1.093, 2.893, 24.527], [2.836, 0.038, 22.513], [7.965, 3.353, 16.894], [2.844, 5.288, 22.513], [9.84, 0.037, 22.514], [0.982, 7.585, 18.821], [4.594, 8.144, 24.521], [6.341, 0.038, 22.513], [7.554, 7.549, 18.305], [1.048, 4.601, 15.242], [1.091, 0.085, 24.472], [6.346, 5.288, 22.51], [6.347, 2.566, 22.71], [2.842, 9.291, 24.098], [6.486, 7.365, 14.971], [0.72, 6.184, 17.296], [2.954, 0.416, 11.924], [6.238, 9.396, 14.541], [3.072, 7.047, 18.875], [1.168, 9.207, 20.068], [10.309, 2.541, 16.648], [7.938, 0.128, 13.767], [9.436, 7.413, 12.458], [2.283, 2.553, 16.549], [8.431, 1.296, 15.55], [4.356, 7.334, 14.456], [9.148, 3.546, 14.677], [8.364, 2.482, 18.936], [3.701, 2.614, 15.849], [10.037, 0.653, 13.234], [8.917, 2.668, 15.953], [1.15, 0.586, 17.156], [3.581, 5.997, 16.666], [9.755, 8.9, 14.315], [4.684, 2.801, 17.037], [3.745, 9.481, 14.89]]}, "notes_on_the_results": {"known_limit": "Where our DFT code holds a lanthanide's 4f shell in the core, it uses pslibrary's PAW files with an added f projector. That projector was set by agreement with VASP, so a repeat in VASP isn't wholly independent. "}, "run_times": ["melt and quench of 2 cells with the learned potential PET-MAD, 64 runs (166 atoms): 2,420 to 5,360 s each on 4 vCPUs (AMD EPYC, Intel Xeon).", "r²SCAN relaxation in our DFT code, 128 runs (166 atoms): 146 to 1,028 s each on 16 vCPUs (AMD EPYC, Intel Xeon).", "HSE06 single point in our DFT code, 4 runs (166 atoms): 544 to 955 s each on 16 vCPUs (AMD EPYC, Intel Xeon)."]}